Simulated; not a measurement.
{"formula": "C14H15N3O5S2", "space_group": "P1", "property": "effective masses", "method": {"name": "r²SCAN+rVV10 without spin–orbit coupling or phonons, as the bare bands' conductivity masses, averaged over each edge's carriers at 300 K", "program": "The DFT code and BoltzTraP2 26.3.1"}, "notes": ["A carrier's mass is the harmonic mean over directions.", "The distance to the next band is the least at one k-point, among the states within 0.1 eV of the edge.", "A density-of-states mass gives the effective density of states at 300 K, and can lie under the conductivity mass where a band isn't parabolic.", "Values are capped at 50 mₑ. A heavier mass is only rough, and the interpolation's noise can make it far too light.", "Coordinates of k are in the reciprocal axes of the conventional cell.", "The remaining notes are on the crystal's structure and ground state.", "In a crystal of molecules, the gap in r²SCAN+rVV10 was typically 35 to 45% narrower than by G₀W₀ in our tests."], "structure": {"cell": {"a": 5.958, "b": 7.772, "c": 17.174, "alpha": 79.88, "beta": 88.14, "gamma": 86.59}, "sites": [["C", "1a", 0, 0, 0], ["C", "1a", 0.032, 0.7479, 0.3899], ["C", "1a", 0.0419, 0.0697, 0.2126], ["C", "1a", 0.0706, 0.3418, 0.9214], ["C", "1a", 0.0911, 0.0124, 0.0793], ["C", "1a", 0.2563, 0.9951, 0.2312], ["C", "1a", 0.3066, 0.9393, 0.0979], ["C", "1a", 0.3885, 0.9301, 0.1736], ["C", "1a", 0.4712, 0.4093, 0.1719], ["C", "1a", 0.4889, 0.2507, 0.6007], ["C", "1a", 0.4768, 0.7715, 0.7115], ["C", "1a", 0.5202, 0.4874, 0.0945], ["C", "1a", 0.5798, 0.2447, 0.5258], ["C", "1a", 0.5848, 0.7805, 0.6384], ["C", "1a", 0.582, 0.838, 0.7698], ["C", "1a", 0.6155, 0.3175, 0.6535], ["C", "1a", 0.6177, 0.4203, 0.2321], ["C", "1a", 0.7166, 0.5758, 0.0773], ["C", "1a", 0.7927, 0.3042, 0.5046], ["C", "1a", 0.7938, 0.8513, 0.6221], ["C", "1a", 0.7885, 0.9136, 0.7551], ["C", "1a", 0.8138, 0.5109, 0.215], ["C", "1a", 0.8287, 0.3782, 0.6343], ["C", "1a", 0.8624, 0.5886, 0.1373], ["C", "1a", 0.894, 0.9188, 0.6811], ["C", "1a", 0.9155, 0.3717, 0.5588], ["C", "1a", 0.9692, 0.5298, 0.2795], ["C", "1a", 0.9599, 0.0794, 0.137], ["H", "1a", 0.0553, 0.9766, 0.6693], ["H", "1a", 0.0794, 0.4206, 0.5416], ["H", "1a", 0.0971, 0.9363, 0.4538], ["H", "1a", 0.1219, 0.5922, 0.2555], ["H", "1a", 0.1046, 0.6043, 0.8786], ["H", "1a", 0.1263, 0.9476, 0.9619], ["H", "1a", 0.2578, 0.54, 0.3898], ["H", "1a", 0.3221, 0.9908, 0.2897], ["H", "1a", 0.3488, 0.709, 0.4308], ["H", "1a", 0.3432, 0.1687, 0.9291], ["H", "1a", 0.3198, 0.3382, 0.1852], ["H", "1a", 0.3253, 0.2025, 0.6184], ["H", "1a", 0.3155, 0.7138, 0.7225], ["H", "1a", 0.399, 0.3882, 0.9082], ["H", "1a", 0.4089, 0.887, 0.0531], ["H", "1a", 0.4066, 0.4788, 0.0475], ["H", "1a", 0.5558, 0.8721, 0.1873], ["H", "1a", 0.5796, 0.3571, 0.2923], ["H", "1a", 0.7539, 0.6354, 0.0168], ["H", "1a", 0.7929, 0.1381, 0.1231], ["H", "1a", 0.8287, 0.9549, 0.4121], ["H", "1a", 0.8649, 0.296, 0.4466], ["H", "1a", 0.8738, 0.8531, 0.5647], ["H", "1a", 0.8671, 0.9664, 0.8011], ["H", "1a", 0.8307, 0.5398, 0.8983], ["H", "1a", 0.9227, 0.4282, 0.6775], ["H", "1a", 0.8614, 0.9118, 0.0065], ["H", "1a", 0.937, 0.1201, 0.2572], ["H", "1a", 1.0137, 0.4051, 0.3173], ["H", "1a", 1.0152, 0.6586, 0.1242], ["O", "1a", 0.2118, 0.8206, 0.8524], ["O", "1a", 0.2802, 0.3055, 0.415], ["O", "1a", 0.2801, 0.0322, 0.5085], ["O", "1a", 0.2839, 0.6596, 0.5909], ["O", "1a", 0.3233, 0.2812, 0.7457], ["O", "1a", 0.53, 0.9423, 0.9062], ["O", "1a", 0.5306, 0.6293, 0.9022], ["O", "1a", 0.575, 0.0823, 0.4053], ["O", "1a", 0.5747, 0.7117, 0.5135], ["O", "1a", 0.6316, 0.3801, 0.7796], ["N", "1a", -0.0015, 0.5056, 0.8968], ["N", "1a", 0.2338, 0.6674, 0.3966], ["N", "1a", 0.2871, 0.2952, 0.9272], ["N", "1a", 0.4733, 0.7126, 0.5768], ["N", "1a", 0.5167, 0.326, 0.7321], ["N", "1a", 0.9833, 0.8907, 0.4197], ["S", "1a", 0.4171, 0.1592, 0.4579], ["S", "1a", 0.4538, 0.8077, 0.8657], ["S", "1a", 0.8186, 0.6757, 0.3389], ["S", "1a", 0.8604, 0.1948, 0.9443]], "relaxed_in": "r²SCAN+rVV10", "starting_structure": "a measured one from the Crystallography Open Database"}, "values": {"electron_mass_mₑ": 11, "electron_masses_by_direction_mₑ": {"at 3° from a": 4.1, "at 7° from b": 24, "normal to the ab plane": "over 50"}, "electron_density_of_states_mass_mₑ": 6.6, "effective_density_of_conduction_states_at_300_K_per_cm3": 4.3e+20, "conduction_bottom_at": "zone-boundary point k = (0.5, 0, 0)", "distance_to_the_next_conduction_band_eV": 0.15, "hole_mass_mₑ": 26, "hole_masses_by_direction_mₑ": {"at 6° from b": 14, "at 7° from the normal to the bc plane": 25, "normal to the ab plane": "over 50"}, "hole_density_of_states_mass_mₑ": 14, "effective_density_of_valence_states_at_300_K_per_cm3": 1.3e+21, "valence_top_at": "near k = (0.32, −0.11, 0.3)", "distance_to_the_next_valence_band_eV": 0.02}, "ground_state": {"method": "r²SCAN+rVV10", "program": "dft", "energy_above_hull_meV_per_atom": 275, "magnetic_order": "none"}, "notes_on_the_results": {"notes": ["Electrons, whose edge lies at the zone-boundary point k = (0.5, 0, 0): 4.11 mₑ at 3° from a, 24.1 at 7° from b and over 100000 normal to the ab plane, with a harmonic mean of 10.5. Their density-of-states mass, with all bands and valleys, is 6.62 mₑ. At the edge's own wavevector, the next band lies 0.30 eV higher. Among the states within 0.1 eV of the edge, that vertical distance falls to about 0.15 eV.", "The valence band comes within 0.02 eV of its top at the zone-boundary point k = (0.5, 0, 0) too.", "Holes, whose edge lies at a point near k = (0.32, −0.11, 0.3): 13.5 mₑ at 6° from b, 25.2 at 7° from the normal to the bc plane and 2400 normal to the ab plane, with a harmonic mean of 26.2. Their band comes within 0.02 eV of that edge at the zone-boundary point k = (0.5, 0, 0), where the gap counts as direct. Their density-of-states mass, with all bands and valleys, is 13.7 mₑ. At the edge's own wavevector, the next band lies 0.19 eV lower. Among the states within 0.1 eV of the edge, that vertical distance falls to about 0.02 eV."], "on_the_method": {"known_error": "We have no test on crystals of molecules or on bands as narrow as its electrons' and holes', whose masses depend strongly on the functional, and whose real carriers often hop as small polarons."}}, "run_times": {"this_property": ["r²SCAN+rVV10 single point with band energies, 5 runs (78 atoms, 12 k-points): from 17 s (bands at 1 k-point) to 5.1 min (bands at 320 k-points) on 16 vCPUs, summing to 12 min.", "BoltzTraP2, band interpolation and Boltzmann transport (78 atoms, 7 bands, 183 irreducible k-points): 4 s on 4 vCPUs (Intel Xeon).", "Together these used 3.2 vCPU-hours."]}}